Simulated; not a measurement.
{"formula": "Zn5SeS4", "space_group": "I-4m2", "property": "surface energy and band edges", "of": {"face": "(1 0 0)", "termination": "Zn5SeS4, with Zn5SeS4 at 1.92 Å beneath it as cut"}, "method": {"name": "r²SCAN on a slab, with HSE06 for the band edges that are marked so", "program": "dft", "known_error": "In our tests on ten faces, ionisation energies were on average 0.4 eV off in HSE06 and 0.8 in r²SCAN, and up to 1.1 and 1.7 too low (MgO), and seven faces' affinities 0.3 and 0.4 eV off on average, and up to 0.9 and 1.2; the surface energy is untested."}, "notes": ["The cut breaks 7.6 Zn–S (2.34 Å) and 1.9 Zn–Se (2.43 Å) bonds per nm², for the two new faces together.", "The slab is bare and stoichiometric. A learned potential (PET-OMat) chose its cut and starting positions, from which r²SCAN relaxed it, with its middle held. A reconstruction may have been missed.", "The remaining notes are on the crystal's structure and ground state.", "The gap in r²SCAN is typically 20 to 30% too narrow, by our tests."], "structure": {"cell": {"a": 3.851, "c": 27.201}, "sites": [["Zn", "2a", 0, 0, 0], ["Zn", "4e", 0, 0, 0.1957], ["Zn", "4e", 0, 0, 0.4022], ["Se", "2c", 0, 0.5, 0.25], ["S", "4f", 0, 0.5, 0.0489], ["S", "4f", 0, 0.5, 0.6468]], "relaxed_in": "r²SCAN", "starting_structure": "a calculated one from the Materials Project", "slab": {"atoms": 90, "thickness_A": 17.3, "surface_cell": {"a": 3.85, "b": 27.2, "gamma": 90.0}}}, "values": {"surface_energy_J_per_m2": 0.51, "ionisation_energy_eV": 6.17, "electron_affinity_eV": 3.75, "ionisation_energy_hse06_eV": 6.58, "electron_affinity_hse06_eV": 3.53, "gap_at_face_eV": 2.43, "tensile_surface_stress_averaged_over_directions_N_per_m": 0.2, "outer_atoms_move_out_from_slab_middle_A": {"S": 0.09, "Zn": {"least": -0.47, "greatest": -0.36}, "Se": 0.28}}, "ground_state": {"method": "r²SCAN", "program": "dft", "energy_above_hull_meV_per_atom": 6, "magnetic_order": "none"}, "run_times": {"this_property": ["The learned potential PET-OMat, first guess at the structure, which DFT may not use (10 atoms): 7 s on 4 vCPUs (AMD EPYC).", "The learned potential PET-OMat, screening and relaxations of candidate slabs, 4 runs (at most 128 atoms): from 34 s (1 face) to 5.9 min (14 faces) on 16 vCPUs, summing to 8.2 min.", "r²SCAN relaxation in a fixed cell, 9 runs (cell with vacuum): from 9 s (20 atoms, 9 k-points, 3 steps) to 79 s (90 atoms, 5 k-points, 5 steps) on 16 vCPUs (AMD EPYC), summing to 5.0 min.", "r²SCAN relaxation in a fixed cell (20 atoms, 9 k-points, cell with vacuum, 3 steps): 20 s on 4 vCPUs (AMD EPYC).", "r²SCAN single point, 16 runs: from 16 s (40 atoms, 16 k-points, cell with vacuum) to 5.1 min (50 atoms, 60 k-points, cell with vacuum) on 16 vCPUs (AMD EPYC), summing to 17 min.", "r²SCAN single point, 10 runs: from 12 s (20 atoms, 9 k-points, cell with vacuum) to 35 s (20 atoms, 16 k-points, cell with vacuum) on 4 vCPUs (AMD EPYC), summing to 4.0 min.", "r²SCAN single point with band energies, 5 runs (cell with vacuum): from 53 s (40 atoms, 16 k-points, bands at 28 k-points) to 3.5 min (90 atoms, 6 k-points, bands at 15 k-points) on 16 vCPUs (AMD EPYC), summing to 9.8 min.", "r²SCAN single point with band energies (10 atoms, 49 k-points, bands at 1 k-point): 9 s on 4 vCPUs (AMD EPYC).", "HSE06 single point (10 atoms, 49 k-points): 15 s on 16 vCPUs (AMD EPYC).", "HSE06 single point, 5 runs (cell with vacuum): from 1.9 min (20 atoms, 9 k-points) to 67 min (60 atoms, 3 k-points) on 16 vCPUs (AMD EPYC), summing to 2.0 h.", "Together these used 43 vCPU-hours.", "These runs were for 7 cuts of its faces together."]}}